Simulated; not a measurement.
{"material": "Pt₃Sn on ZnTe(001)", "family": "metallic compounds on III–V and II–VI semiconductors", "design": {"semiconductor": "ZnTe", "face": "(001)", "contact": "Pt3Sn"}, "name": "Pt₃Sn on ZnTe(001)", "semiconductor": "ZnTe", "semiconductor_face": "(001)", "contact": "Pt3Sn", "contact_structure": "relaxed from COD 1523555", "contact_space_group": "Pm-3m", "spin": "none, so any magnetic order is left out", "terminating_element": null, "segregated_element": null, "method": "Periodic cells of alternating semiconductor and contact, each with two interfaces and its own orientation of the contact, which takes the strain. The learned potential PET-MAD chose each cell's endings and arrangement. Our DFT code then relaxed all but the semiconductor's middle in r²SCAN (PAW, 480 eV). A barrier joins r²SCAN's Fermi level to the bulk's HSE06 band edges through the electrostatic potential in that middle, with spin–orbit coupling in the valence edge. It and the interface energy are means of the cell's two interfaces. The interface energy is against the bulk semiconductor and the strained contact, whose strain energy is the learned potential's, at the chemical potentials given, which are in the middle of any range that is left free, and against the pure element for any added atoms. That with no reservoir has each cell at the potentials that favour it least, of those that the two crystals allow. A relaxation has settled once its forces are under 0.12 eV/Å and the next step promises under 0.03 eV, or once they are under 0.35 eV/Å and two steps have gained under 0.03 eV.", "check_against_measurements": {"summary": "This method failed its comparison with measurements on such contacts. Against 47 published barriers of cleanly laid contacts on III–V crystals, nearly all pure metals and two on an antimony-covered face, it was 0.30 eV off (root mean square), and 0.19 eV too low on average. The difference between two contacts on one crystal was 0.22 eV off, which is worse than the 0.17 eV of predicting none, though the difference between two semiconductors under one metal did beat that. These compounds, the ordered alloys and interface energies are unchecked. So these values are this method's, and aren't known to be a real contact's.", "properties": {}}, "notes": ["with one cell, the barrier is that of the arrangement found, and another search could give a different one", "every interface is clean and at 0 K; the search lets the outer 3 to 4 Å of each crystal mix, which for a reactive metal can take up most or all of the contact, as that may be only 11 Å thick", "the search is short and can miss the lowest arrangement, and the barriers have no image lowering or band bending", "the k-mesh is shifted to leave out the zone's centre, so states at a band's very edge aren't sampled; a negative barrier means that the Fermi level lies in the band, and its size is rough", "VASP supplied the band edges' small steps from the k-mesh to the true extrema, and the spin–orbit shift", "the comparison with measurements above has no II–VI crystal; in a separate one, electron barriers on ZnS, ZnTe and CdTe were nearly 0.4 eV too low"], "electron_barrier_eV": 1.09, "hole_barrier_eV": 0.87, "hse06_band_gap_eV": 1.96, "interface_energy_J_per_m2": 0.93, "interface_energy_with_no_reservoir_J_per_m2": 1.17, "values_are": "means over the cells", "cells_without_a_result": 0, "barrier_standard_error_eV": 0.14, "barrier_standard_error_is": "from the 0.14 eV by which such a contact's cells usually scatter", "chemical_potentials_against_the_elements_eV": {"Zn": -0.57, "Te": -0.57, "Pt": -0.28, "Sn": -0.85}, "cells": [{"contact_face": "(100)", "contact_strains_percent": [-3.9, -3.9], "area_angstrom2": 74.8, "formula": "Pt54Sn20Te32Zn31", "electron_barrier_eV": 1.09, "hole_barrier_eV": 0.87, "interface_energy_J_per_m2": 0.93, "k_mesh": [4, 4, 1], "largest_force_eV_per_angstrom": 0.083, "relaxation_settled": true, "thickest_mixed_layer_angstrom": 0.0, "contact_atoms": 74, "contact_atoms_over_3.6_angstrom_from_the_semiconductors": 59, "structure_from_the_learned_potential": {"lattice_angstrom": [[8.647, 0.0, 0.0], [0.0, 8.647, 0.0], [-3.196, 2.402, 41.232]], "species": ["Sn", "Sn", "Sn", "Sn", "Sn", "Pt", "Pt", "Pt", "Pt", "Pt", "Pt", "Pt", "Pt", "Pt", "Pt", "Te", "Te", "Te", "Te", "Zn", "Zn", "Zn", "Zn", "Te", "Te", "Te", "Te", "Zn", "Zn", "Zn", "Zn", "Te", "Te", "Te", "Te", "Zn", "Zn", "Zn", "Zn", "Te", "Te", "Te", "Te", "Zn", "Zn", "Zn", "Zn", "Te", "Te", "Te", "Te", "Zn", "Zn", "Zn", "Zn", "Te", "Te", "Te", "Te", "Zn", "Zn", "Zn", "Zn", "Te", "Te", "Te", "Te", "Zn", "Zn", "Zn", "Zn", "Te", "Te", "Te", "Te", "Zn", "Zn", "Zn", "Pt", "Sn", "Sn", "Sn", "Pt", "Sn", "Pt", "Pt", "Sn", "Pt", "Pt", "Pt", "Pt", "Pt", "Pt", "Pt", "Pt", "Pt", "Pt", "Sn", "Sn", "Sn", "Sn", "Sn", "Pt", "Pt", "Pt", "Pt", "Pt", "Pt", "Pt", "Pt", "Pt", "Pt", "Pt", "Pt", "Pt", "Pt", "Pt", "Sn", "Sn", "Sn", "Sn", "Sn", "Pt", "Pt", "Pt", "Pt", "Pt", "Pt", "Pt", "Pt", "Pt", "Pt", "Pt", "Pt", "Pt", "Pt", "Pt"], "cartesian_positions_angstrom": [[0.53, 7.932, -13.489], [3.769, 0.918, -13.558], [7.626, 2.667, -13.361], [5.603, 5.999, -13.323], [2.15, 4.272, -13.232], [4.701, 3.472, -13.45], [3.125, 6.808, -13.501], [8.307, 5.279, -13.411], [6.539, 0.065, -13.354], [0.09, 1.02, -11.574], [2.717, 2.25, -11.577], [1.28, 6.379, -11.468], [4.549, 8.159, -11.482], [5.952, 2.146, -11.406], [7.104, 6.704, -11.338], [2.181, 8.555, -10.16], [6.458, 4.404, -10.035], [2.1, 4.299, -9.886], [6.6, 0.139, -9.758], [4.312, 4.424, -8.477], [8.567, 4.228, -8.468], [4.309, 8.665, -8.389], [0.183, 8.608, -8.27], [4.317, 6.519, -6.883], [4.315, 2.224, -6.931], [0.003, 6.402, -6.898], [0.01, 2.145, -6.859], [6.486, 2.162, -5.35], [6.486, 6.486, -5.35], [2.162, 2.162, -5.35], [2.162, 6.486, -5.35], [6.486, 4.324, -3.822], [6.486, 8.647, -3.822], [2.162, 4.324, -3.822], [2.162, 8.647, -3.822], [0.0, 0.0, -2.293], [0.0, 4.324, -2.293], [4.324, 0.0, -2.293], [4.324, 4.324, -2.293], [0.0, 2.162, -0.764], [0.0, 6.486, -0.764], [4.324, 2.162, -0.764], [4.324, 6.486, -0.764], [2.162, 6.486, 0.764], [2.162, 2.162, 0.764], [6.486, 6.486, 0.764], [6.486, 2.162, 0.764], [2.162, 8.647, 2.293], [2.162, 4.324, 2.293], [6.486, 8.647, 2.293], [6.486, 4.324, 2.293], [4.324, 4.324, 3.822], [4.324, 0.0, 3.822], [8.647, 4.324, 3.822], [8.647, 0.0, 3.822], [4.324, 6.486, 5.35], [4.324, 2.162, 5.35], [8.647, 6.486, 5.35], [8.647, 2.162, 5.35], [6.482, 2.163, 6.865], [6.496, 6.479, 6.865], [2.158, 2.131, 6.888], [2.158, 6.515, 6.876], [6.498, 4.322, 8.384], [2.138, 4.333, 8.366], [6.502, 8.643, 8.392], [2.139, 8.635, 8.49], [4.3, 4.382, 9.844], [4.374, 8.631, 9.933], [0.016, 4.281, 9.924], [8.582, 8.616, 10.025], [4.614, 2.239, 11.33], [8.246, 6.382, 11.49], [4.163, 6.47, 11.51], [0.209, 2.163, 11.568], [6.692, 3.198, 12.829], [1.839, 6.288, 12.861], [2.553, 2.263, 12.923], [6.099, 5.741, 13.177], [4.263, 5.057, 15.022], [7.678, 6.682, 15.144], [5.865, 1.478, 15.161], [6.882, 3.995, 15.213], [0.788, 3.394, 15.243], [3.269, 2.436, 15.281], [1.689, 5.981, 15.289], [2.463, 8.525, 15.38], [6.806, 8.433, 16.939], [5.918, 5.877, 17.177], [7.636, 2.367, 17.271], [5.053, 3.302, 17.277], [3.395, 6.766, 17.313], [1.558, 1.57, 17.333], [4.243, 0.697, 17.298], [0.716, 7.636, 17.335], [8.515, 5.021, 17.348], [2.476, 4.18, 17.368], [4.22, 5.053, 19.408], [0.732, 3.283, 19.417], [5.936, 1.581, 19.364], [2.478, 8.484, 19.38], [7.653, 6.742, 19.381], [6.778, 4.159, 19.428], [3.353, 2.46, 19.442], [8.466, 0.684, 19.398], [5.138, 7.645, 19.363], [1.602, 5.869, 19.454], [5.066, 3.299, 21.537], [1.608, 1.565, 21.478], [6.79, 8.491, 21.534], [3.345, 6.768, 21.47], [8.52, 5.023, 21.54], [5.926, 5.901, 21.502], [2.478, 4.162, 21.544], [7.654, 2.431, 21.511], [4.206, 0.707, 21.487], [0.741, 7.62, 21.485], [4.211, 5.024, 23.666], [0.748, 3.314, 23.628], [5.92, 1.552, 23.634], [2.482, 8.491, 23.63], [7.662, 6.764, 23.594], [6.757, 4.169, 23.627], [3.322, 2.415, 23.607], [8.56, 0.727, 23.574], [5.028, 7.602, 23.621], [1.677, 5.91, 23.585], [5.063, 3.334, 25.778], [1.614, 1.564, 25.761], [6.817, 8.479, 25.653], [3.358, 6.743, 25.84], [8.52, 5.023, 25.629], [5.995, 5.9, 25.845], [2.482, 4.155, 25.746], [7.632, 2.435, 25.73], [4.198, 0.721, 25.752], [0.76, 7.593, 25.625]]}, "structure_relaxed_in_r2scan": {"lattice_angstrom": [[8.647, 0.0, 0.0], [0.0, 8.647, 0.0], [-3.174, 2.411, 41.264]], "species": ["Sn", "Sn", "Sn", "Sn", "Sn", "Pt", "Pt", "Pt", "Pt", "Pt", "Pt", "Pt", "Pt", "Pt", "Pt", "Te", "Te", "Te", "Te", "Zn", "Zn", "Zn", "Zn", "Te", "Te", "Te", "Te", "Zn", "Zn", "Zn", "Zn", "Te", "Te", "Te", "Te", "Zn", "Zn", "Zn", "Zn", "Te", "Te", "Te", "Te", "Zn", "Zn", "Zn", "Zn", "Te", "Te", "Te", "Te", "Zn", "Zn", "Zn", "Zn", "Te", "Te", "Te", "Te", "Zn", "Zn", "Zn", "Zn", "Te", "Te", "Te", "Te", "Zn", "Zn", "Zn", "Zn", "Te", "Te", "Te", "Te", "Zn", "Zn", "Zn", "Pt", "Sn", "Sn", "Sn", "Pt", "Sn", "Pt", "Pt", "Sn", "Pt", "Pt", "Pt", "Pt", "Pt", "Pt", "Pt", "Pt", "Pt", "Pt", "Sn", "Sn", "Sn", "Sn", "Sn", "Pt", "Pt", "Pt", "Pt", "Pt", "Pt", "Pt", "Pt", "Pt", "Pt", "Pt", "Pt", "Pt", "Pt", "Pt", "Sn", "Sn", "Sn", "Sn", "Sn", "Pt", "Pt", "Pt", "Pt", "Pt", "Pt", "Pt", "Pt", "Pt", "Pt", "Pt", "Pt", "Pt", "Pt", "Pt"], "cartesian_positions_angstrom": [[0.501, 7.936, -13.45], [3.733, 0.905, -13.521], [7.648, 2.681, -13.317], [5.561, 5.958, -13.284], [2.128, 4.28, -13.211], [4.643, 3.438, -13.472], [3.114, 6.82, -13.528], [8.307, 5.272, -13.443], [6.493, 0.068, -13.391], [0.064, 1.024, -11.529], [2.697, 2.269, -11.56], [1.307, 6.35, -11.484], [4.542, 8.166, -11.419], [5.945, 2.135, -11.404], [7.079, 6.738, -11.366], [2.15, 8.552, -10.198], [6.461, 4.403, -10.034], [2.114, 4.312, -9.857], [6.636, 0.145, -9.766], [4.329, 4.428, -8.477], [8.569, 4.22, -8.483], [4.315, 8.681, -8.436], [0.222, 8.602, -8.245], [4.316, 6.536, -6.89], [4.317, 2.215, -6.93], [0.006, 6.393, -6.884], [0.011, 2.153, -6.849], [6.486, 2.162, -5.35], [6.486, 6.486, -5.35], [2.162, 2.162, -5.35], [2.162, 6.486, -5.35], [6.486, 4.324, -3.822], [6.486, 8.647, -3.822], [2.162, 4.324, -3.822], [2.162, 8.647, -3.822], [0.0, 0.0, -2.293], [0.0, 4.324, -2.293], [4.324, 0.0, -2.293], [4.324, 4.324, -2.293], [0.0, 2.162, -0.764], [0.0, 6.486, -0.764], [4.324, 2.162, -0.764], [4.324, 6.486, -0.764], [2.162, 6.486, 0.764], [2.162, 2.162, 0.764], [6.486, 6.486, 0.764], [6.486, 2.162, 0.764], [2.162, 8.647, 2.293], [2.162, 4.324, 2.293], [6.486, 8.647, 2.293], [6.486, 4.324, 2.293], [4.324, 4.324, 3.822], [4.324, 0.0, 3.822], [8.647, 4.324, 3.822], [8.647, 0.0, 3.822], [4.324, 6.486, 5.35], [4.324, 2.162, 5.35], [8.647, 6.486, 5.35], [8.647, 2.162, 5.35], [6.479, 2.169, 6.866], [6.499, 6.487, 6.864], [2.158, 2.14, 6.894], [2.16, 6.522, 6.878], [6.504, 4.332, 8.37], [2.149, 4.346, 8.365], [6.506, 8.651, 8.38], [2.148, 8.642, 8.477], [4.315, 4.414, 9.849], [4.381, 8.635, 9.931], [0.018, 4.302, 9.914], [8.592, 8.618, 10.01], [4.629, 2.251, 11.32], [8.253, 6.406, 11.478], [4.158, 6.495, 11.514], [0.213, 2.176, 11.535], [6.718, 3.191, 12.833], [1.828, 6.236, 12.861], [2.576, 2.301, 12.914], [6.075, 5.709, 13.17], [4.251, 4.988, 15.025], [7.707, 6.654, 15.125], [5.843, 1.524, 15.167], [6.909, 4.003, 15.214], [0.812, 3.403, 15.222], [3.268, 2.368, 15.276], [1.697, 5.992, 15.287], [2.478, 8.502, 15.441], [6.813, 8.441, 16.853], [5.908, 5.876, 17.142], [7.641, 2.38, 17.281], [5.03, 3.313, 17.281], [3.379, 6.733, 17.363], [1.562, 1.569, 17.373], [4.253, 0.682, 17.339], [0.697, 7.628, 17.355], [8.511, 5.018, 17.34], [2.464, 4.164, 17.339], [4.214, 5.046, 19.428], [0.726, 3.274, 19.446], [5.938, 1.579, 19.361], [2.478, 8.47, 19.392], [7.647, 6.745, 19.376], [6.777, 4.169, 19.426], [3.351, 2.473, 19.447], [8.463, 0.687, 19.39], [5.152, 7.627, 19.357], [1.586, 5.834, 19.457], [5.071, 3.305, 21.547], [1.616, 1.551, 21.489], [6.79, 8.484, 21.532], [3.341, 6.766, 21.475], [8.505, 5.015, 21.578], [5.92, 5.902, 21.521], [2.472, 4.159, 21.573], [7.655, 2.421, 21.511], [4.214, 0.706, 21.472], [0.735, 7.609, 21.473], [4.211, 5.022, 23.715], [0.746, 3.308, 23.658], [5.922, 1.55, 23.654], [2.477, 8.497, 23.654], [7.649, 6.761, 23.625], [6.742, 4.152, 23.647], [3.336, 2.409, 23.598], [8.567, 0.724, 23.566], [4.999, 7.602, 23.626], [1.69, 5.921, 23.6], [5.057, 3.338, 25.823], [1.616, 1.56, 25.763], [6.812, 8.497, 25.648], [3.339, 6.746, 25.924], [8.517, 5.022, 25.635], [5.99, 5.914, 25.856], [2.479, 4.149, 25.756], [7.633, 2.442, 25.77], [4.192, 0.727, 25.774], [0.751, 7.592, 25.649]]}}], "notes_on_the_results": {"notes": ["the search could add or remove atoms at the chemical potentials given, as if from a reservoir, and the interface energy includes what that gained; had the two crystals been their only source, with pure elements left over, the same cells would give 1.17 J/m², or less if those elements reacted in turn", "the calculated gap is 0.2 to 0.4 eV narrower than the measured one"]}, "run_times": ["structure search with the learned potential PET-MAD (137 atoms): 825 s on 16 vCPUs (AMD EPYC).", "r²SCAN relaxation in our DFT code (137 atoms): 338 s on 16 vCPUs (Intel Xeon).", "r²SCAN single point in our DFT code (137 atoms): 530 s on 60 vCPUs (AMD EPYC)."]}